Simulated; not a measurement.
{"formula": "Ba3CrNb2O9", "space_group": "P-3m1", "property": "phonon spectrum", "method": {"name": "harmonic phonons by finite displacements in r²SCAN+U", "program": "The DFT code for the forces and phonopy 4.13 for the interpolation, with our own scripts for the force constants and sums", "known_error": "In our tests on crystals that r²SCAN makes magnetic metals, the highest optical frequency at Γ, without any longitudinal shift, was typically 4% from the measured one and at worst 19% (12 crystals), but it gave a stable ferromagnet (hcp Co) a large imaginary mode in two programs."}, "notes": ["The force constants are from frozen waves at 4 distinct wavevectors, on a superlattice that is at least 11 Å across.", "The electrons are smeared by 0.15 eV, which weakens any anomaly that comes from the Fermi surface.", "The sums over the modes are given whether or not the crystal survives to each temperature, and leave out anharmonicity, thermal expansion, the electrons' part and the spins' part.", "The k-points can move a metal's low modes far: in our tests a denser mesh raised one by half in one metal, and made a large imaginary one real in another.", "An instability that the Fermi surface causes between the calculated wavevectors could be missed, as could a weak one to a uniform strain.", "The Debye temperature is that of a Debye spectrum with the same mean frequency, and can lie far from the usual one, which rests on the sound waves.", "The dispersion's lines are in the reciprocal axes of the conventional cell, and run from Γ up to the wave that doubles the primitive cell. A point with * is interpolated, which is least sure for the lowest branches, and can make a real mode imaginary.", "The remaining notes are on the crystal's structure and ground state.", "r²SCAN+U can choose the wrong magnetic order, or give one to a crystal that really has none."], "caution": "Some of these results are doubtful; see the notes after them.", "structure": {"cell": {"a": 5.73, "c": 7.025}, "sites": [["Ba", "1a", 0, 0, 0], ["Ba", "2d", "1/3", "2/3", 0.3371], ["Cr", "1b", 0, 0, 0.5], ["Nb", "2d", "1/3", "2/3", 0.8252], ["O", "3e", 0.5, 0, 0], ["O", "6i", 0.1666, 0.8334, 0.6669]], "relaxed_in": "r²SCAN+U (U = 1 eV on Cr)", "starting_structure": "a calculated one from the Open Quantum Materials Database"}, "values": {"has_imaginary_modes": false, "highest_frequency_cm-1": 731, "optical_frequencies_at_gamma_cm-1": [109, 111, 111, 112, 117, 117, 152, 152, 154, 201, 201, 205, 205, 217, 220, 276, 298, 306, 306, 307, 307, 316, 317, 317, 331, 338, 338, 387, 387, 409, 409, 434, 443, 502, 502, 511, 533, 533, 542, 542, 632, 717], "frequencies_at_zone_boundary_cm-1": {"A": [75, 75, 82, 82, 105, 117, 126, 126, 127, 173, 173, 174, 175, 175, 177, 183, 183, 200, 286, 286, 301, 301, 322, 322, 324, 338, 338, 346, 346, 356, 356, 359, 411, 414, 414, 429, 502, 502, 517, 517, 535, 556, 556, 557, 731], "M": [90, 93, 94, 102, 103, 104, 106, 108, 122, 175, 187, 189, 194, 196, 208, 213, 233, 263, 265, 265, 273, 303, 310, 331, 332, 337, 339, 356, 362, 362, 376, 392, 403, 421, 438, 449, 464, 490, 511, 514, 517, 536, 538, 565, 698], "L": [97, 97, 102, 103, 104, 104, 105, 116, 135, 158, 161, 193, 207, 207, 210, 233, 237, 245, 247, 263, 307, 308, 317, 321, 323, 330, 337, 338, 338, 368, 382, 388, 388, 437, 443, 479, 482, 490, 492, 513, 526, 538, 545, 572, 681]}, "dispersion_cm-1": {"(ζ, 0, 0)": {"ζ = 0": [0, 0, 0, 109, 111, 111, 112, 117, 117, 152, 152, 154, 201, 201, 205, 205, 217, 220, 276, 298, 306, 306, 307, 307, 316, 317, 317, 331, 338, 338, 387, 387, 409, 409, 434, 443, 502, 502, 511, 533, 533, 542, 542, 632, 717], "ζ = 1/4*": [59, 59, 95, 100, 108, 108, 113, 114, 115, 159, 159, 172, 194, 211, 214, 223, 229, 243, 249, 260, 298, 304, 318, 323, 323, 329, 333, 336, 339, 358, 388, 388, 401, 406, 444, 449, 496, 497, 509, 518, 525, 530, 540, 602, 709], "ζ = 1/2": [90, 93, 94, 102, 103, 104, 106, 108, 122, 175, 187, 189, 194, 196, 208, 213, 233, 263, 265, 265, 273, 303, 310, 331, 332, 337, 339, 356, 362, 362, 376, 392, 403, 421, 438, 449, 464, 490, 511, 514, 517, 536, 538, 565, 698]}, "(ζ, ζ, 0)": {"ζ = 0": [0, 0, 0, 109, 111, 111, 112, 117, 117, 152, 152, 154, 201, 201, 205, 205, 217, 220, 276, 298, 306, 306, 307, 307, 316, 317, 317, 331, 338, 338, 387, 387, 409, 409, 434, 443, 502, 502, 511, 533, 533, 542, 542, 632, 717], "ζ = 1/3*": [87, 94, 96, 96, 102, 102, 109, 117, 117, 170, 182, 182, 207, 211, 211, 227, 247, 247, 263, 263, 263, 322, 323, 323, 323, 334, 334, 367, 367, 373, 373, 388, 388, 431, 431, 452, 464, 484, 484, 527, 532, 532, 553, 553, 687], "ζ = 1/2": [90, 93, 94, 102, 103, 104, 106, 108, 122, 175, 187, 189, 194, 196, 208, 213, 233, 263, 265, 265, 273, 303, 310, 331, 332, 337, 339, 356, 362, 362, 376, 392, 403, 421, 438, 449, 464, 490, 511, 514, 517, 536, 538, 565, 698]}, "(0, 0, ζ)": {"ζ = 0": [0, 0, 0, 109, 111, 111, 112, 117, 117, 152, 152, 154, 201, 201, 205, 205, 217, 220, 276, 298, 306, 306, 307, 307, 316, 317, 317, 331, 338, 338, 387, 387, 409, 409, 434, 443, 502, 502, 511, 533, 533, 542, 542, 632, 717], "ζ = 1/4*": [45, 45, 75, 100, 100, 109, 120, 123, 123, 159, 160, 160, 185, 185, 187, 200, 200, 240, 254, 302, 302, 308, 315, 317, 317, 325, 325, 341, 341, 345, 374, 374, 412, 412, 420, 440, 502, 502, 518, 523, 523, 551, 551, 596, 726], "ζ = 1/2": [75, 75, 82, 82, 105, 117, 126, 126, 127, 173, 173, 174, 175, 175, 177, 183, 183, 200, 286, 286, 301, 301, 322, 322, 324, 338, 338, 346, 346, 356, 356, 359, 411, 414, 414, 429, 502, 502, 517, 517, 535, 556, 556, 557, 731]}}, "density_of_states": {"bin_width_cm-1": 40, "percent_of_modes": [0, 2, 16, 3, 8, 10, 6, 8, 12, 7, 4, 5, 8, 7, 2, 0, 0, 2, 0]}, "mean_frequency_cm-1": 309, "mean_frequency_by_element_cm-1": {"Ba": 114, "Cr": 286, "Nb": 244, "O": 391}, "debye_temperature_of_the_mean_frequency_K": 593, "widest_gap_cm-1": 49, "branch_groups": [{"branches": 9, "range_cm-1": [0, 135], "kinetic_energy_percent": {"Ba": 90}}, {"branches": 35, "range_cm-1": [152, 632], "kinetic_energy_percent": {"O": 74, "Nb": 15}}, {"branches": 1, "range_cm-1": [681, 731], "kinetic_energy_percent": {"O": 96}}], "zero_point_energy_meV_per_atom": 57.4, "vibrational_free_energy_meV_per_atom": {"50 K": 57, "100 K": 56, "200 K": 46, "298 K": 27, "600 K": -66, "1000 K": -247}, "vibrational_entropy_J_per_K_mol_atoms": {"50 K": 1.3, "100 K": 5.3, "200 K": 14.1, "298 K": 21.5, "600 K": 37.0, "1000 K": 49.3}, "isochoric_heat_capacity_J_per_K_mol_atoms": {"50 K": 3.2, "100 K": 8.7, "200 K": 16.6, "298 K": 20.3, "600 K": 23.6, "1000 K": 24.4}, "isochoric_specific_heat_at_298_K_J_per_g_K": 0.384, "mean_on_site_force_constant_N_per_m": {"Ba": 117, "Cr": 273, "Nb": 385, "O": 160}, "rms_displacement_along_one_axis_at_298_K_Å": {"Ba": 0.072, "Cr": 0.055, "Nb": 0.053, "O": 0.075}, "rms_displacement_along_one_axis_at_0_K_Å": {"Ba": 0.034, "Cr": 0.036, "Nb": 0.03, "O": 0.056}, "rms_displacement_by_axis_at_298_K_Å": {"Ba": {"c": 0.072, "perpendicular to c": 0.072}, "Cr": {"c": 0.056, "perpendicular to c": 0.055}, "Nb": {"c": 0.052, "perpendicular to c": 0.053}, "O": {"c": 0.075, "perpendicular to c": 0.075}}}, "ground_state": {"method": "r²SCAN+U", "program": "dft", "energy_above_hull_meV_per_atom": 7, "magnetic_order": "ferromagnetic"}, "notes_on_the_results": {"notes": ["The zone's boundary is listed only where a wave doubles the cell. The softest mode there has 71% of its kinetic energy on Ba and 21% on Nb, and moves the atoms mostly perpendicular to c. Ba moves furthest.", "It's calculated as a metal, without LO–TO splitting, so if the real crystal has a gap, the top of each band of modes may be too low.", "The forces are those of its calculated ferromagnetic order at 0 K.", "The remaining notes are on the crystal's structure and ground state.", "The lowest calculated mixture of competing phases rests on the fitted energy of Cr, with which that metal's compounds are usually off by 0.1 eV for each of its atoms, and seldom by over 0.3. Alloys and other metal-rich compounds of Cr are left out in r²SCAN+U, and one of them might lower the mixture.", "The Cr ions lie on a symmetry axis and, by a rough count from the net moment, may have their d level partly filled. Uniform strains that split it led to no clearly lower state, but no run started from a Jahn–Teller distortion that alternates from ion to ion. So r²SCAN+U could have missed a gap that needs such a distortion, or an order of the orbitals or charges.", "The ground state's Fermi level lies about 0.7 eV above a gap of about 1.7 eV, with 1 electron between them for every 15 atoms.", "The crystal comes out as a metal with its U, which suits insulators: a U favours moments, and an order of charges or orbitals that would open a gap can be missed."]}, "run_times": {"this_property": ["r²SCAN+U single point, 53 runs (spin-polarised): from 13 s (15 atoms, 288 k-points) to 2.5 min (30 atoms, 144 k-points) on 16 vCPUs (AMD EPYC), summing to 74 min.", "phonopy, phonon spectrum and thermal properties from given force constants (15 atoms): 2 s on 4 vCPUs (AMD EPYC).", "phonopy, phonon density of states from given force constants (15 atoms): 2 s on 4 vCPUs (AMD EPYC).", "phonopy, phonon dispersion from given force constants (15 atoms): 2 s on 4 vCPUs (AMD EPYC).", "Together these used 20 vCPU-hours."]}}